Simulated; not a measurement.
{"formula": "Fe4Al13", "space_group": "C2/m", "property": "a calculation that gave no result", "of": "the elastic constants, and the bulk, shear and Young's moduli, in a hybrid", "method": {"name": "small strains in a hybrid, starting from the crystal as relaxed in r²SCAN0", "program": "dft", "in_general": "The crystal is strained slightly along each independent direction, in the hybrid that relaxed it and its own magnetic order. Each cell's atoms are relaxed on a coarse k-mesh, and r²SCAN's change of stress on a fine one corrects for that, except in a magnetic or correlated insulator, or where a strain nearly closes r²SCAN's gap. The moduli are Hill's means at 0 K. The DFT code relaxes the crystal and each strained cell's atoms, and gives the stresses. Our own scripts combine them and fit the constants."}, "notes": ["Its times may leave out other runs that it had begun."], "structure": {"cell": {"a": 15.577, "b": 8.146, "c": 12.545, "beta": 107.49}, "sites": [["Fe", "4i", 0.0895, 0, 0.5178], ["Fe", "4i", 0.0942, 0, 0.8744], ["Fe", "4i", 0.4088, 0, 0.5155], ["Fe", "4i", 0.4186, 0, 0.1215], ["Fe", "8j", 0.1818, 0.303, 0.2222], ["Al", "2a", 0, 0, 0], ["Al", "4h", 0, 0.2562, 0.5], ["Al", "4i", 0.0132, 0, 0.6749], ["Al", "4i", 0.1721, 0, 0.2176], ["Al", "4i", 0.1877, 0, 0.7278], ["Al", "4i", 0.256, 0, 0.543], ["Al", "4i", 0.2631, 0, 0.9651], ["Al", "4i", 0.4185, 0, 0.7146], ["Al", "4i", 0.4252, 0, 0.9223], ["Al", "4i", 0.4336, 0, 0.33], ["Al", "8j", 0.0122, 0.2296, 0.1682], ["Al", "8j", 0.1334, 0.2165, 0.3912], ["Al", "8j", 0.1399, 0.2103, 0.0244], ["Al", "8j", 0.1792, 0.2829, 0.8359], ["Al", "8j", 0.1855, 0.2882, 0.6131]], "relaxed_in": "r²SCAN0", "starting_structure": "a calculated one from the Materials Project"}, "notes_on_the_results": {"notes": ["The electrons did not reach self-consistency."]}, "run_times": {"this_calculation": ["r²SCAN relaxation in a fixed cell for the elastic constants, 9 runs (51 atoms, 144 k-points, spin-polarised): from 24 min to 2.4 h (both of those: 7 steps) on 16 vCPUs, summing to 8.3 h.", "r²SCAN0 relaxation in a fixed cell for the elastic constants, with its SCF unconverged, 2 runs (51 atoms, 9 k-points, spin-polarised): 6.2 to 8.7 min each on 16 vCPUs (Intel Xeon).", "r²SCAN0 relaxation in a fixed cell for the elastic constants, with its SCF unconverged, 2 runs (51 atoms, 9 k-points, spin-polarised): 3.6 to 7.6 min each on 32 vCPUs (AMD EPYC).", "Together these used 143 vCPU-hours."]}}